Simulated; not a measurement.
{"formula": "Hf3RuZn2", "space_group": "P4/mmm", "property": "orbital make-up of the electronic states", "method": {"name": "r²SCAN, with Löwdin's projections of the states", "program": "our DFT code", "known_error": "In our tests on 61 crystals, our DFT code and VASP agreed within 0.05 eV on a centre and 1 point on a share nine times in ten, but another choice of orbitals often changes a share by 10 to 60% of itself, and typically moves a centre by 0.1 eV, or by 0.3 for an early metal's d and 0.7 for a metal's p."}, "notes": ["Our DFT code projects the states on free atoms' orbitals, made orthogonal by Löwdin's method, and our own script averages over energy, so counts and shares are approximate.", "A shell's centre is the mean energy of the middle 80% of its filled states, over all its element's atoms, and its marks are the means around their 10% and 90% points. Its count includes its share of the bonds, so a formally empty shell has one too.", "In our tests against measurement (in arXiv:1505.05245 and arXiv:2007.11150), r²SCAN put the d states of Zn and Cd 1.6 to 3.2 eV too high.", "Energies are from the Fermi level, and states are counted down to −12 eV, or −17 for Hf 5d and Zn 3d. A shell may have gaps between its marks, so its centre is a mean and needn't be a level. Weight in a distant band can pull a mark far out, and the centre too.", "Densities of states are of both spins, and are converged to about 5%, except beside narrow peaks and in dips. Those at the Fermi level are averaged over about 0.1 eV, so beside a steep edge they take in its tail.", "The rest of the states lies in shells that aren't named, such as most elements' outer s, or in no orbital, as between the atoms. Most metals' empty p shells aren't projected on, so their neighbours' counts and shares take in part of that weight.", "These states are calculated without spin–orbit coupling, which would split Hf 5d."], "structure": {"cell": {"a": 3.25, "c": 9.874}, "sites": [["Hf", "1a", 0, 0, 0], ["Hf", "2g", 0, 0, 0.338], ["Ru", "1d", 0.5, 0.5, 0.5], ["Zn", "2h", 0.5, 0.5, 0.1672]], "relaxed_in": "r²SCAN", "starting_structure": "a calculated one from the Alexandria database"}, "values": {"filled_shells": {"Hf 5d": {"electrons_per_atom": 3.3, "centre_eV": -2.42, "lower_mark_eV": -5.4, "upper_mark_eV": -0.5}, "Ru 4d": {"electrons_per_atom": 7.3, "centre_eV": -3.1, "lower_mark_eV": -4.4, "upper_mark_eV": -1.9}, "Zn 3d": {"electrons_per_atom": 9.9, "centre_eV": -7.52, "lower_mark_eV": -7.7, "upper_mark_eV": -7.3}}, "states_at_the_fermi_level_per_eV_per_atom": 0.22, "mean_states_per_eV_per_atom_in_ranges_from_the_fermi_level": {"−1.5 to 0 eV": 0.56, "−0.3 to 0 eV": 0.35, "0 to 0.3 eV": 0.33, "0 to 1.5 eV": 0.74}, "shares_at_the_fermi_level_percent": {"Hf 5d": 73, "Ru 4d": 11, "Zn 3d": 1, "the rest": 15}, "states_at_the_fermi_level_per_eV_per_atom_of_its_element": {"Hf 5d": 0.31, "Ru 4d": 0.14, "Zn 3d": 0.006}}, "ground_state": {"method": "r²SCAN", "program": "our DFT code", "energy_above_hull_meV_per_atom": 23, "magnetic_order": "none"}, "notes_on_the_results": {"notes": ["Within 1.5 eV of the Fermi level the density of states, per eV and atom and averaged over about 0.1 eV, is highest (0.95) at +1.35 eV. Within 1.5 eV of the Fermi level it is lowest (0.19) at +0.05 eV."]}, "run_times": {"this_property": ["Our DFT code, r²SCAN single point with density of states (6 atoms, 484 k-points, 2,800-point k-mesh for the density of states): 40 s on 4 vCPUs (AMD EPYC)."]}}